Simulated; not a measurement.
{"formula": "Sn2TeSe2", "space_group": "Immm", "property": "electric field gradients and quadrupole couplings", "method": {"name": "r²SCAN+rVV10", "program": "dft", "known_error": "In our tests on 74 crystals, 83 quadrupole couplings of various elements lay typically 10% from the measured ones, and within 25% four times in five, though small ones can be far off."}, "notes": ["The gradients are for atoms at rest. Vzz is the tensor's principal value of largest size.", "Spin–orbit coupling is left out, which can move the gradients at and beside Sn and Te. In our tests it moved some heavy elements' by next to nothing, and Bi's in Bi₂Se₃ by over half."], "caution": "Some of these results are doubtful; see the notes after them.", "structure": {"cell": {"a": 4.134, "b": 5.736, "c": 12.188}, "sites": [["Sn", "4i", 0, 0, 0.1773], ["Te", "2b", 0, 0.5, 0.5], ["Se", "4j", 0.5, 0, 0.3302]], "relaxed_in": "r²SCAN+rVV10", "starting_structure": "a calculated one from the Alexandria database"}, "values": {"sites": {"Sn": {"Vzz_1e21_V_per_m2": 8.66, "asymmetry": 0.11}, "Te": {"Vzz_1e21_V_per_m2": -54.3, "asymmetry": 0.34}, "Se": {"Vzz_1e21_V_per_m2": -10.2, "asymmetry": 0.14, "Vzz_axis": "along c"}}}, "ground_state": {"method": "r²SCAN+rVV10", "program": "dft", "energy_above_hull_meV_per_atom": 79, "magnetic_order": "none"}, "notes_on_the_results": {"notes": ["By Löwdin's projections, Se's p orbital along the axis of Vzz holds 1.57 electrons, and the two across it 1.43 each on average. These counts move charge from anions to cations, so they compare only between sites with like neighbours, and to about 0.03 electron. In our tests an imbalance of under 0.2 electron followed the gradient poorly.", "At Sn and Te, a coarser mesh of k-points may change the gradient by up to a quarter, or by 0.04 × 10²¹ V/m² where it is small."]}, "run_times": {"this_property": ["r²SCAN+rVV10 single point with electric field gradients, 2 runs (5 atoms): 12 s (1,296 k-points) and 14 s (2,880 k-points) on 16 vCPUs (Intel Xeon).", "r²SCAN+rVV10 single point (5 atoms, 576 k-points): 25 s on 4 vCPUs (Intel Xeon).", "Together these used 8.6 vCPU-minutes."]}}